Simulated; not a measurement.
{"formula": "SrCaCdBi2", "space_group": "Cmc2_1", "property": "band gap", "method": {"name": "HSE06, without phonons or spin–orbit coupling, but for the values that name the coupling", "program": "dft", "known_error": "In our tests on 27 semiconductors to which it gave under 1 eV, HSE06 missed the measured gap by 0.2 eV on average."}, "notes": ["The change that spin–orbit coupling makes to the gap is from HSE06 made self-consistent with it.", "In our tests on 16 gaps under 4 eV, HSE06 with the coupling was 0.2 eV narrower than measured on average, and it can be 1 eV narrower in an ionic crystal."], "caution": "Some of these results are doubtful; see the notes after them.", "values": {"band_gap_eV": 0.4, "gap_type": "direct", "valence_top_at": "Γ", "conduction_bottom_at": "Γ", "least_direct_gap_eV": 0.4, "band_gap_with_spin_orbit_eV": 0.0}, "structure": {"cell": {"a": 4.774, "b": 17.41, "c": 8.046}, "sites": [["Sr", "4a", 0, 0.0296, 0], ["Ca", "4a", 0, 0.2034, 0.353], ["Cd", "4a", 0, 0.4067, 0.1635], ["Bi", "4a", 0, 0.1819, 0.751], ["Bi", "4a", 0, 0.4262, 0.7863]], "relaxed_in": "r²SCAN+rVV10", "starting_structure": "a calculated one from the Open Quantum Materials Database"}, "ground_state": {"method": "r²SCAN+rVV10", "program": "dft", "energy_above_hull_meV_per_atom": 24, "band_gap_eV": 0.34, "band_gap_with_spin_orbit_eV": 0.0, "magnetic_order": "none"}, "notes_on_the_results": {"notes": ["With the coupling, any gap is under 0.05 eV."]}, "run_times": {"this_property": ["HSE06 single point with band energies, 3 runs (10 atoms): from 23 s (12 k-points, bands at 3 k-points) to 53 s (48 k-points, bands at 2 k-points) on 16 vCPUs (Intel Xeon), summing to 2.0 min.", "HSE06+SOC single point (10 atoms, 36 k-points): 4.8 min on 16 vCPUs (Intel Xeon).", "HSE06+SOC single point with band energies, 5 runs (10 atoms, 36 k-points): from 5.6 min (bands at 5 k-points) to 6.4 min (bands at 8 k-points) on 32 vCPUs (Intel Xeon), summing to 30 min.", "Together these used 18 vCPU-hours."]}}